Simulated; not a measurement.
{"formula": "MnNi5", "space_group": "P4/mmm", "property": "relaxed structure and formation energy", "method": {"name": "r²SCAN", "program": "dft", "known_error": "On magnetic metals in our tests, it missed measured formation enthalpies by 0.08 eV per atom and volumes by 2% on average. Its competing phases and elements may have used any of our builds. Put on one zero, their energies agreed within 0.13 meV per atom in nine of ten, but about one magnetic run in fifty ended in another state."}, "notes": ["A learned potential took the relaxation's first steps, and DFT finished it. No distortion of lower symmetry was looked for, except any that an order of spins or orbitals brings, so the crystal may be unstable against one.", "The hull is built from a list of measured and predicted phases of these elements, in the same method. Most of those were relaxed by a learned potential and then loosely by DFT, which in a few left the potential's cell as it was.", "In our tests the cohesive energies of 22 transition metals missed by 0.4 eV per atom on average, and a compound carries its elements' errors in proportion.", "The states at the Fermi level are averaged over about 0.1 eV.", "A label such as Ni1 counts that element's sites, in the structure's order.", "The formation energy is relative to antiferromagnetic δ-Mn (lower in r²SCAN than its usual form) and ferromagnetic fcc Ni.", "r²SCAN can give a metal moments that are too large, or that the real one lacks, and can choose the wrong order."], "caution": "Some of these results are doubtful; see the notes after them.", "structure": {"cell": {"a": 2.503, "c": 10.479}, "sites": [["Mn", "1a", 0, 0, 0], ["Ni", "1d", 0.5, 0.5, 0.5], ["Ni", "2g", 0, 0, 0.3379], ["Ni", "2h", 0.5, 0.5, 0.1746]], "relaxed_in": "r²SCAN", "before_relaxation": {"source": "a calculated one from the Alexandria database", "space_group": "P4/mmm", "cell": {"a": 2.528, "c": 10.54}, "sites": [["Mn", "1a", 0, 0, 0], ["Ni", "1d", 0.5, 0.5, 0.5], ["Ni", "2g", 0, 0, 0.3373], ["Ni", "2h", 0.5, 0.5, 0.1716]]}}, "values": {"formation_energy_eV_per_atom": -0.055, "energy_above_hull_meV_per_atom": 80, "cohesive_energy_eV_per_atom": 4.47, "band_gap_eV": 0.0, "states_at_fermi_level_per_eV_per_atom": 0.98, "unenhanced_sommerfeld_coefficient_mJ_per_K2_per_mol_of_atoms": 2.31, "density_g_per_cm3": 8.81, "volume_Å3_per_atom": 10.94, "magnetic_order": "ferrimagnetic", "kind_of_order_is_decided_in_this_method": false, "net_moment_μB_per_formula_unit": 0.13, "dimensions_of_bonding": 3, "is_polar": false, "nearest_neighbours_Å": {"Ni–Ni": 2.45, "Mn–Mn": 2.5}, "neighbours": {"Mn": "4 Mn at 2.50 Å and 8 Ni at 2.55 Å [cuboctahedron]", "Ni1": "12 Ni (8 at 2.45 and 4 at 2.50 Å) [cuboctahedron]", "Ni2": "12 Ni (4 at 2.45, 4 at 2.46 and 4 at 2.50 Å) [cuboctahedron]", "Ni3": "8 Ni (4 at 2.46 and 4 at 2.50 Å) and 4 Mn at 2.55 Å [cuboctahedron]"}, "lowest_mixture_of_other_formulas": [{"formula": "MnNi3", "space_group": "Pm-3m", "share_of_atoms": 0.667, "formation_energy_eV_per_atom": -0.203, "structure_is_from": "the Materials Project"}, {"formula": "Ni", "share_of_atoms": 0.333}], "energy_above_that_mixture_meV_per_atom": 80}, "notes_on_the_results": {"notes": ["Another structure of this formula, one from Alexandria in space group Cmmm, lies 73 meV per atom below the crystal. That structure has a formation energy of −0.129 eV per atom and 10.9 Å³ per atom, and is listed with 6 atoms in its primitive cell. On its own mesh of k-points, that structure's gap is zero in r²SCAN.", "The magnetic order is undecided, since the lowest states are too close to rank with confidence.", "In its magnetic order, a distortion shifts atoms by up to 0.04 Å, which is averaged out in the structure that is given."]}, "run_times": {"relaxation_and_ground_state": ["The learned potential PET-OMat, first guess at the structure, which DFT may not use (6 atoms): 11 s on 4 vCPUs (AMD EPYC).", "r²SCAN single point, 10 runs (spin-polarised): from 6 s (6 atoms, 768 k-points, light settings) to 21 s (6 atoms, 1,350 k-points) on 4 vCPUs (AMD EPYC), summing to 1.9 min.", "r²SCAN single point, 4 runs (spin-polarised): from 13 s (24 atoms, 169 k-points, light settings) to 32 s (24 atoms, 392 k-points) on 16 vCPUs (AMD EPYC), summing to 92 s.", "r²SCAN relaxation (6 atoms, 576 k-points, spin-polarised, 6 steps): 24 s on 4 vCPUs (AMD EPYC).", "r²SCAN relaxation, 2 runs (spin-polarised): 13 s (12 atoms, 288 k-points, 6 steps) and 28 s (24 atoms, 169 k-points, 5 steps) on 16 vCPUs (AMD EPYC).", "r²SCAN single point, with its SCF unconverged (12 atoms, 324 k-points, spin-polarised, light settings): 3.6 min on 4 vCPUs (AMD EPYC).", "r²SCAN single point, 5 runs (spin-polarised, light settings): from 17 s (12 atoms, 384 k-points) to 95 s (12 atoms, 324 k-points) on 16 vCPUs (AMD EPYC), summing to 4.1 min.", "r²SCAN single point (12 atoms, 324 k-points, spin-polarised, light settings): 34 s on 4 vCPUs (AMD EPYC).", "r²SCAN relaxation (12 atoms, 288 k-points, spin-polarised, 8 steps): 2.7 min on 16 vCPUs (Intel Xeon).", "r²SCAN single point with band energies (24 atoms, 392 k-points, bands at 101 k-points, spin-polarised): 47 s on 16 vCPUs (AMD EPYC).", "Together these used 3.0 vCPU-hours."]}}